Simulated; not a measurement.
{"series": "Core levels of the products of the adsorption of O3 on NHx-ended nitrides", "what_changes": "the nitride", "about": "These values are gathered from the members' own records, and the series may have further members that aren't given here. A pair of members is compared in the methods that have both. The methods disagree on it if two put it in opposite orders, each by more than any stated margin, and it's otherwise too close to tell if one is within that margin. Signs are counted likewise. A percentage is null where the mean size is within the margin. Agreement between methods doesn't show that they're right.", "quantities": [{"quantity": "shift from free O3's O bonded to O, in eV", "methods_and_checks": ["Plane-wave PAW DFT in VASP 6.6.1, as the difference of total energies with and without a core hole, corrected on a surface for the hole's periodic images. Each functional takes the same structure, which r²SCAN+rVV10 in our DFT code relaxed, mostly from a learned potential's proposal. Each element's binding energies are tied to one measured line, so the functionals' agreement on their size shows little, and it's their changes between members that test them. The runs have a frozen core, and on our test molecules r²SCAN's 2p shifts of Al, Si, P and S were on average 6 to 7% larger than all-electron PySCF's, by up to 0.6 eV, and some metals' were off by as large a share or more. A small shift whose initial- and final-state parts nearly cancel can be off by a larger one. A member with unlike atoms of an element gives the sort that its note names. Unless the quantity names an element, that atom can be of another element from one member to the next, as the one that binds comes first. Outside metals each face has its own zero, its vacuum level, so a change of binding energy between faces includes that of their potentials, and spectra wouldn't show it as it stands. Members can differ in their site and coverage, and their own records have the known errors."], "members": [{"member": "β-Si₃N₄(0001) with 6.0 NH₂ and 6.0 NH per nm²", "note": "1s of O in O2, bonded to O, and to Si of the surface; counted from free O3's O bonded to O; its own record has a doubt; its sort is unchecked against measurements. Its energy was slow to settle, probably as electrons drifted into a level that the hole pulls down, so every functional's value may include some or all of that transfer.", "r²SCAN": -5.05, "HSE06": -5.13, "PBEsol": -4.94}, {"member": "TiN(111), with a full layer of NH in the places of the next N", "note": "1s of O, bonded to Ti of the surface; counted from free O3's O bonded to O; its sort is unchecked against measurements", "r²SCAN": -10.61, "RPBE": -10.49, "PBEsol": -10.39}], "agreement": {"margin": 0.1, "all methods": {"on_each_member's_sign": {"agree": 2, "disagree": 0}, "on_each_pair's_order": {"agree": 1, "disagree": 0}}, "PBEsol against r²SCAN": {"on_each_member's_sign": {"agree": 2, "disagree": 0}, "on_each_pair's_order": {"agree": 1, "disagree": 0}, "mean_difference": 0.165, "mean_absolute_difference_as_percent_of_the_mean_size": 2.1, "mean_absolute_difference_in_changes_between_members_as_percent_of_their_mean_size": 2.0}}}, {"quantity": "shift from the substrate's own line, of a surface atom that the species has changed, in eV", "methods_and_checks": ["Plane-wave PAW DFT in VASP 6.6.1, as the difference of total energies with and without a core hole, corrected on a surface for the hole's periodic images. Each functional takes the same structure, which r²SCAN+rVV10 in our DFT code relaxed, mostly from a learned potential's proposal. Each element's binding energies are tied to one measured line, so the functionals' agreement on their size shows little, and it's their changes between members that test them. The runs have a frozen core, and on our test molecules r²SCAN's 2p shifts of Al, Si, P and S were on average 6 to 7% larger than all-electron PySCF's, by up to 0.6 eV, and some metals' were off by as large a share or more. A small shift whose initial- and final-state parts nearly cancel can be off by a larger one. A member with unlike atoms of an element gives the sort that its note names. Unless the quantity names an element, that atom can be of another element from one member to the next, as the one that binds comes first. Outside metals each face has its own zero, its vacuum level, so a change of binding energy between faces includes that of their potentials, and spectra wouldn't show it as it stands. Members can differ in their site and coverage, and their own records have the known errors."], "members": [{"member": "β-Si₃N₄(0001) with 6.0 NH₂ and 6.0 NH per nm²", "note": "2p3/2 of surface Si bonded to 3 N, and to O of the species; its sort is unchecked against measurements", "r²SCAN": 0.4, "HSE06": 0.41, "PBEsol": 0.39}, {"member": "TiN(111), with a full layer of NH in the places of the next N", "note": "2p3/2 of surface Ti bonded to 2 N, and to 3 O of the species; its sort is unchecked against measurements", "r²SCAN": 0.62, "RPBE": 0.43, "PBEsol": 0.35}], "agreement": {"margin": 0.1, "all methods": {"on_each_member's_sign": {"agree": 2, "disagree": 0}, "on_each_pair's_order": {"agree": 0, "disagree": 0, "too_close_to_tell": 1}}, "PBEsol against r²SCAN": {"on_each_member's_sign": {"agree": 2, "disagree": 0}, "on_each_pair's_order": {"agree": 0, "disagree": 0, "too_close_to_tell": 1}, "mean_difference": -0.14, "mean_absolute_difference_as_percent_of_the_mean_size": 27.5, "mean_absolute_difference_in_changes_between_members_as_percent_of_their_mean_size": 118.2}}}]}